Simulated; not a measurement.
{"property": "capture of carriers at a defect's level", "host": "4H-SiC", "formula": "SiC", "space_group": "P6_3mc", "defect": "P on a site of Si next to a vacancy of C", "symbol": "P_Si–v_C", "level": "(0/-1)", "lies_on": "the hexagonal site of Si and the quasi-cubic site of C", "series": ["Capture at the levels of P_Si–v_C in 4H-SiC", "Capture at the (0/-1) level of P_Si in 4H-SiC, alone and with a neighbouring defect", "Capture at the (0/-1) level of v_C in 4H-SiC, alone and with a neighbouring defect"], "method": "Every value is calculated by DFT, and not measured, in our plane-wave PAW DFT code. Each is under its method's name: the screened hybrid HSE06; DD-r²SCAN, which is r²SCAN with a share of 1/ε∞ = 0.151 of unscreened exact exchange; the middle-range hybrid HISS; or plain r²SCAN, whose gap is too narrow. The cell has 160 sites, on r²SCAN's lattice, with a shifted 2×2×2 k-mesh and smooth cutoffs centred on 390 eV (HSE06, DD-r²SCAN, HISS and r²SCAN). Each charge's start came from a search of many sites, shapes and spins in r²SCAN and HSE06, on an earlier build. HSE06 relaxed those starts. To find two states that a downhill path joins, one charge's structure is then given the other charge and relaxed. Each method relaxed both states at those spins, and followed each along the line through the minima, with closed shells kept unpolarised. Lower electronic states were searched for at both minima's structures, and not at the other points. The points take a looser SCF tolerance than the default, which moved a test's energy by under 0.2 meV. Where the carrier leaves its orbital on the defect, the difference of the two curves is extended as a straight line. Levels have Kumagai and Oba's correction (Phys. Rev. B 89, 195205), and count from that method's own band edges. The ions beyond the cell are added, as a second vibration that a point charge displaces, to the relaxation energies, Huang–Rhys factors, light, barriers and cross-sections. Cross-sections follow Alkauskas, Yan and Van de Walle (Phys. Rev. B 90, 075202), on each method's anharmonic curves. All take HSE06's electron–phonon coupling with the bands within 26 meV of the edge, uncorrected for the cell's charge, and a point charge's Sommerfeld factor at HSE06's harmonic mean mass. That analysis is by our own code. There is no spin–orbit coupling, dispersion term, vibrational entropy or narrowing of the gap by vibrations.", "lab_check": {"result": "This kind missed most of the marks that were set before it was compared with measurements. Only its levels passed. The figures are HSE06's, mostly for Si, Ge and GaN, and no gate oxide or silicon nitride was checked.", "levels": "Passed in HSE06 and DD-r²SCAN, and missed in the other two. 55 of 57 were found, and missed by 0.13 eV on average (10% of the gap), and by up to 0.67. DD-r²SCAN's missed by 0.13, HISS's by 0.18 and r²SCAN's by 0.28. Differences within a host missed by 0.14 eV, which is 90% of their mean size, though those over 0.2 eV had the right sign in 93% of pairs. The only three in oxides (Ga₂O₃ and ZnO) were all about 0.4 eV too shallow (34 to 71% of their depth). HSE06's gaps of GaN and AlN are 8% too narrow, and the other hybrids' 5 to 16% too wide. Oxides' gaps may be further off.", "relaxation_energies": "Missed. 20 were too large by 0.17 eV on average (53% of the measured mean), as an offset and not a factor, and the other hybrids' were larger still. In GaN about 0.07 eV of that comes from how the measured ones are defined. Changes within a host were good to 28%, and those over 0.1 eV had the right sign in 96% of pairs. Ten phonon energies were 37% too low, largely as they leave out the ions beyond the cell.", "light": "Missed. All 16 energies were too low, by 0.45 eV on average (17%; DD-r²SCAN's missed by 12% and HISS's by 11%) and by up to 1.3 in ZnO, though changes over 0.2 eV within a host all had the right sign. Ten widths in GaN were within 11% on average, but their order was unreliable.", "cross_sections": "Missed badly. 30 of 44 got a value. The 16 that release under three times their relaxation energy were off by a median factor of 10, and by up to 10⁵. The other 14 were off by a median factor of about 6,000, and by up to 10¹⁰ or more, nearly all too low, as were all 7 at attractive centres.", "barriers": "Missed. The cross-sections' own had a value for only 11, which missed by 0.02 eV on average, or as much as their size. Of the 16 classical barriers on the curves, 8 were under 0.1 eV, and the rest were 0.12 to 2.3 eV. So a high barrier or a small cross-section here doesn't show that the real capture is slow."}, "known_error": "A random sample, of 69 levels of 25 defects, was repeated in HSE06 in a cell about twice as large, at one k-point. In gaps over 2 eV the levels moved by 0.3% of the gap on average, the relaxation energies by 1.5% of their mean and the barriers by 5% of theirs. In narrower gaps those were 1.3%, 7% and 27%, the last mostly in a few cases. Cross-sections typically moved under twofold, but at worst by over 10⁵ (in Ge). By the later, fuller set of those repeats, about one in nine distances between the minima, and one in seven Huang–Rhys factors, moved by 10% or more. Searching 26 crossings in all coordinates changed their barriers by about 20% of their mean, and lowered 5 by over 0.1 eV. In a small cell, VASP's HSE06 repeated 172 sums of the two relaxation energies to 0.3% of their mean in the wider gaps, and to 0.5% in the narrower. In one more it ended in another electronic state, and was 55% higher. A barrier that rests on an extended curve is rough. Searching 61 defects again, with three times the random moves, found a lower state at 7 of their 183 stable charges (4%).", "definitions": "Q is the mass-weighted distance along the straight line from the higher charge's minimum (x = 0) to the lower's (x = 1). A charge's relaxation energy is its energy at the other's structure above its own minimum. Its phonon energy is from the cell's curvature along Q about that minimum, and its Huang–Rhys factor counts the phonons in its relaxation. A barrier on the curves is the least classical energy at which the two states meet, with the carrier at its band's edge. Tunnelling or a crossing off the line can make a real activation energy far lower, and a repulsive centre's field adds to it. Marcus's is (released − λ)²/4λ, for the mean relaxation energy λ, where the two are within twofold. A capture is inverted if it releases more than the final charge's relaxation energy. Light's energies are vertical ones, between the level and that band's edge. They're given where they lie in the gap and both charges keep the carrier on the defect, and don't show that it glows. A width is at half height, for a Gaussian. It takes one vibration along the line for all those in the cell, and so is narrower than they would give wherever soft and stiff ones both take part. A cross-section is for direct capture by many phonons alone, into one final structure, and is the coefficient over √(3kT/m), with the density-of-states mass. It leaves out capture through excited or hydrogen-like states, other vibrations, Auger capture and light, so a real one can be far larger. The carrier is taken to be in its band, though many oxides trap holes by themselves. A host's atom between the sites, with an empty site beside it, has sometimes just swung aside by about 1 Å, with its bonds whole. A small v is a vacancy.", "band_gap_eV": {"HSE06": 3.14, "DD-r²SCAN": 3.5, "HISS": 3.68, "r²SCAN": 2.61}, "level_above_valence_band_eV": {"HSE06": 2.39, "DD-r²SCAN": 2.59, "HISS": 2.8, "r²SCAN": 2.02}, "distance_between_the_minima_u½Å": {"HSE06": 2.13, "DD-r²SCAN": 2.23, "HISS": 2.4, "r²SCAN": 2.02}, "longest_move_of_an_atom_Å": {"HSE06": 0.29, "DD-r²SCAN": 0.31, "HISS": 0.33, "r²SCAN": 0.29}, "part_of_each_relaxation_energy_from_ions_beyond_the_cell_eV": 0.09, "states": [{"charge": 0, "net_spin_μB": 1, "structure_in_HSE06": "One P lies on a 4-fold site of Si, with 3 C at 1.86 to 1.87 Å. A 4-fold site of C is empty, 1.92 Å from the P.", "relaxation_energy_eV": {"HSE06": 0.53, "DD-r²SCAN": 0.57, "HISS": 0.63, "r²SCAN": 0.51}, "phonon_energy_meV": {"HSE06": 27, "DD-r²SCAN": 28, "HISS": 29, "r²SCAN": 27}, "Huang_Rhys_factor": {"HSE06": 17.0, "DD-r²SCAN": 18.0, "HISS": 19.0, "r²SCAN": 16.0}}, {"charge": -1, "net_spin_μB": 0, "structure_in_HSE06": "One P lies on a 4-fold site of Si, with 3 C at 1.86 to 1.87 Å. A 4-fold site of C is empty, 1.90 Å from the P. Of the host's other atoms, these have drawn together: Si–Si from 3.08 to 2.52 Å and Si–Si from 3.08 to 2.54 Å.", "relaxation_energy_eV": {"HSE06": 0.56, "DD-r²SCAN": 0.6, "HISS": 0.63, "r²SCAN": 0.53}, "phonon_energy_meV": {"HSE06": 38, "DD-r²SCAN": 38, "HISS": 38, "r²SCAN": 37}, "Huang_Rhys_factor": {"HSE06": 13.0, "DD-r²SCAN": 14.0, "HISS": 15.0, "r²SCAN": 13.0}}], "electron_capture": {"reaction": "P_Si–v_C(0) + e⁻ → P_Si–v_C(-1)", "centre": "neutral", "energy_released_eV": {"HSE06": 0.75, "DD-r²SCAN": 0.91, "HISS": 0.88, "r²SCAN": 0.59}, "barrier_on_the_curves_eV": {"HSE06": 0.03, "HISS": 0.07, "r²SCAN": 0.0}, "Marcus's_barrier_eV": {"HSE06": 0.02, "DD-r²SCAN": 0.05, "HISS": 0.02, "r²SCAN": 0.0}, "emitted_light_eV": {"HSE06": 0.19, "DD-r²SCAN": 0.32, "HISS": 0.24, "r²SCAN": 0.06}, "absorbed_light_that_frees_the_carrier_eV": {"HSE06": 1.27, "DD-r²SCAN": 1.48, "HISS": 1.5, "r²SCAN": 1.1}, "direct_multiphonon_cross_section_at_300_K_cm²": {"HSE06": 3.8e-15, "DD-r²SCAN": 1.3e-15, "HISS": 2.6e-15, "r²SCAN": 7e-15}, "its_range_among_the_hybrids_in_decades": 0.5, "in_HSE06": {"coupling_eV_per_u½Å": 0.029, "coupling_taken_at": "P_Si–v_C(-1)", "Sommerfeld_factor_at_300_K": 1.0, "coefficient_at_300_K_cm³_per_s": 7.5e-08, "cross_section_cm²": {"150 K": 4.6e-15, "450 K": 3.5e-15}, "its_activation_energy_near_300_K_eV": -0.01}}, "hole_capture": {"reaction": "P_Si–v_C(-1) + h⁺ → P_Si–v_C(0)", "centre": "attractive", "energy_released_eV": {"HSE06": 2.39, "DD-r²SCAN": 2.59, "HISS": 2.8, "r²SCAN": 2.02}, "barrier_rests_on_an_extended_curve_in": "DD-r²SCAN and HISS", "barrier_on_the_curves_eV": {"HSE06": "not found, as too few points count", "DD-r²SCAN": "over 2.5", "HISS": "over 2.5", "r²SCAN": "not found, as too few points count"}, "Marcus's_barrier_eV": {"HSE06": 1.59, "DD-r²SCAN": 1.72, "HISS": 1.88, "r²SCAN": 1.07}, "emitted_light_eV": {"HSE06": 1.87, "DD-r²SCAN": 2.02, "HISS": 2.18, "r²SCAN": 1.51}, "its_width_at_0_K_eV": {"HSE06": 0.35, "DD-r²SCAN": 0.36, "HISS": 0.37, "r²SCAN": 0.35}, "absorbed_light_that_frees_the_carrier_eV": {"HSE06": 2.95, "DD-r²SCAN": 3.18, "HISS": 3.44, "r²SCAN": 2.55}, "doubts_on_the_cross_section": "An attractive centre often captures much faster through its hydrogen-like states.", "direct_multiphonon_cross_section_at_300_K_cm²": {"DD-r²SCAN": "under 1e-24", "HISS": "under 1e-24"}, "in_HSE06": {"coupling_eV_per_u½Å": 0.033, "coupling_taken_at": "P_Si–v_C(0)", "Sommerfeld_factor_at_300_K": 13.0}}, "agreement_between_methods": {"the_level_lies": {"in the gap's upper half": "HSE06, DD-r²SCAN, HISS and r²SCAN"}, "the_lower_barrier_on_the_curves_is": {"the electron's": "DD-r²SCAN and HISS"}, "the_electron's_capture_is": {"inverted": "HSE06, DD-r²SCAN, HISS and r²SCAN"}, "the_hole's_capture_is": {"inverted": "HSE06, DD-r²SCAN, HISS and r²SCAN"}, "range_of_λ_among_the_hybrids_as_percent_of_its_mean": 15}, "atoms_in_HSE06": {"orbital_that_takes_the_carrier": "By Löwdin's projections at x = 0.5 and one k-point, which can make like atoms differ, it has 32% on Si3 (mostly p), 16% on Si2 (mostly p), 7% on Si1 (mostly p) and 6% on C5 (mostly p), and 7% on the half of the atoms that is furthest from the defect.", "bonds_and_near_distances_that_change_most_Å_from_0_to_-1": ["Si3–Si1 2.965 → 2.536", "Si1–P1 3.033 → 2.814", "C5–Si1 1.918 → 2.069", "Si2–Si1 2.633 → 2.517", "Si1–C4 1.996 → 2.090", "Si3–C6 1.895 → 1.978", "Si1–C7 1.889 → 1.954", "Si3–P1 3.162 → 3.113", "Si2–Si3 3.068 → 3.113"], "shortest_distances_between_a_vacancy's_neighbours_Å": ["Si–Si 2.63 → 2.52 (3.08 in the perfect crystal)", "Si–Si 2.96 → 2.54 (3.08 in the perfect crystal)", "Si–P 3.03 → 2.81 (3.08 in the perfect crystal)", "Si–Si 3.07 → 3.11 (3.08 in the perfect crystal)", "Si–P 3.10 → 3.10 (3.08 in the perfect crystal)", "Si–P 3.16 → 3.11 (3.08 in the perfect crystal)"], "columns": "atom | place at x = 0, in Å from the defect's middle | move to x = 1, in Å | moments at x = 0 and 1, in μB | Bader charges likewise", "nearest_atoms": ["P1 | 0.00 0.90 0.33 | 0.04 -0.02 0.00 | 0.04 0.00 | 1.31 1.29", "Si1 | 1.41 -1.77 0.09 | -0.28 0.07 -0.02 | 0.09 0.00 | 2.05 1.93", "Si2 | 0.14 -1.02 -2.10 | 0.04 0.03 -0.05 | 0.10 0.00 | 2.07 1.84", "C1 | -1.51 1.80 -0.28 | 0.02 -0.02 -0.01 | 0.00 0.00 | -2.59 -2.56", "C2 | -0.01 0.94 2.19 | 0.01 -0.01 0.00 | 0.00 0.00 | -2.58 -2.57", "C3 | 1.51 1.81 -0.30 | 0.01 0.01 -0.01 | 0.02 0.00 | -2.58 -2.60", "Si3 | -1.55 -1.85 0.33 | 0.16 -0.03 0.06 | 0.32 0.00 | 2.11 1.83", "C4 | 1.47 -1.75 2.08 | 0.00 0.00 0.05 | 0.01 0.00 | -2.76 -2.76", "C5 | 3.05 -0.89 -0.35 | -0.07 0.01 0.01 | 0.04 0.00 | -2.83 -2.77", "C6 | -3.06 -0.91 -0.31 | 0.09 -0.02 0.01 | 0.03 0.00 | -2.84 -2.80", "C7 | 1.53 -3.60 -0.36 | -0.04 0.03 0.00 | 0.00 0.00 | -2.87 -2.84"]}, "curves_in_HSE06": {"columns": "x | Q in u½Å | the cell's energy in eV above its own minimum, of P_Si–v_C(0) | of P_Si–v_C(-1). Brackets mark a point that the curve leaves out, as one charge's electrons are changing their state there or before it, and a dash one that wasn't obtained.", "points": ["-1.98 | -4.21 | 2.601 | –", "-1.51 | -3.22 | 1.415 | (2.275)", "-1.08 | -2.30 | 0.651 | 1.461", "-0.60 | -1.28 | 0.174 | 0.902", "0.00 | 0.00 | 0.000 | 0.466", "0.25 | 0.53 | 0.024 | 0.301", "0.50 | 1.06 | 0.098 | 0.152", "0.75 | 1.60 | 0.231 | 0.043", "1.00 | 2.13 | 0.437 | 0.000", "1.46 | 3.12 | 1.063 | 0.202", "1.78 | 3.78 | 1.732 | 0.643", "2.09 | 4.45 | 2.705 | 1.446", "2.39 | 5.08 | (4.022) | 2.652"]}, "host_crystal": {"primitive_cell_Å": ["3.0779 0.0000 0.0000", "-1.5390 2.6655 0.0000", "0.0000 0.0000 10.0772"], "supercell_matrix": [[0, 4, 0], [2, -1, -1], [-5, -2, 0]], "nearest_image_Å": 12.3, "means_over_directions_in_r²SCAN": {"optical_permittivity": 6.64, "static_permittivity": 10.0, "mean_longitudinal_optical_phonon_meV": 121}, "masses_of_one_band_and_valley_in_HSE06": {"electron": {"density_of_states": 0.35, "harmonic_mean": 0.34}, "hole": {"density_of_states": 1.6, "harmonic_mean": 0.68}}}, "run_times": ["HSE06 relaxation and search for lower electronic states in our DFT code, 3 runs (159 atoms): 20 to 32 s each on one H100.", "HSE06 in our DFT code: both charges' relaxations, the points of both curves, and the searches for lower electronic states (159 atoms): 167 s on one H100.", "HSE06 relaxation of the perfect supercell, and band edges in the primitive cell, in our DFT code (160 atoms): 12 s on one H200.", "HSE06 electron–phonon couplings with the band edges in our DFT code (159 atoms): 107 s on one H100.", "DD-r²SCAN in our DFT code: both charges' relaxations, the points of both curves, and the searches for lower electronic states (159 atoms): 229 s on one H100.", "DD-r²SCAN relaxation of the perfect supercell, and band edges in the primitive cell, in our DFT code (160 atoms): 15 s on one H100.", "HISS in our DFT code: both charges' relaxations, the points of both curves, and the searches for lower electronic states (159 atoms): 208 s on one H100.", "HISS relaxation of the perfect supercell, and band edges in the primitive cell, in our DFT code (160 atoms): 33 s on one H200.", "r²SCAN in our DFT code: both charges' relaxations, the points of both curves, and the searches for lower electronic states (159 atoms): 906 s on 32 vCPUs (AMD EPYC 9755).", "r²SCAN relaxation of the perfect supercell, and band edges in the primitive cell, in our DFT code (160 atoms): 17 s on 32 vCPUs (AMD EPYC)."]}